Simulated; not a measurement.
{"formula": "TaSbO4", "space_group": "Cmc2_1", "property": "refractive index and optical absorption", "method": {"name": "r²SCAN by independent particles, moved to HSE06's gap, without excitons, local fields, phonons or spin–orbit coupling", "program": "dft", "known_error": "In our tests on 54 crystals with direct gaps over 1.2 eV, it missed the refractive index measured below the gap by 3% on average, while Abbe numbers were about a quarter too high, and absorption near the edge was often only half the measured."}, "notes": ["If p, d or f levels of Sb form a band edge, spin–orbit coupling mixes them, which can brighten a weak or forbidden transition, though not one that parity forbids, and can shrink the spread between polarisations.", "The onsets share the error of HSE06's gap. In our tests on 25 oxides of early transition metals to which it gave 2 to 4 eV, HSE06 missed the measured gap, mostly an edge of absorption, by 0.4 eV on average, and was usually too wide.", "Coordinates of k are in the reciprocal axes of the conventional cell.", "The remaining notes are on the crystal's structure and ground state.", "In a wide-gap oxide of Ti, V, Nb, Ta, Mo or W, the gap in r²SCAN is typically 0 to 15% below the measured edge of absorption, by our tests."], "values": {"refractive_index_at_long_wavelengths": 2.2, "electronic_permittivity": 4.84, "refractive_index_at_589_nm": 2.27, "refractive_index_at_589_nm_by_polarisation": {"along a": 2.25, "along b": 2.28, "along c": 2.28}, "birefringence_at_long_wavelengths": 0.025, "birefringence_at_589_nm": 0.034, "abbe_number": 23, "onset_of_direct_absorption_at_1_per_μm_eV": 4.22, "onset_above_band_gap_eV": 0.31, "onset_of_direct_absorption_at_10_per_μm_eV": 4.51, "direct_absorption_at_589_nm_per_μm": 0, "efficiency_of_an_ideal_solar_cell_0.5_μm_thick_by_direct_absorption_percent": 0.0}, "measured": ["Measured on SbTaO4 (stibiotantalite, Pna21): refractive index 2.452 (at 589 nm, greatest principal value).", "Measured on SbTaO4 (stibiotantalite, Pna21): refractive index 2.374 (at 589 nm, least principal value).", "Measured on SbTaO4 (stibiotantalite, Pna21): refractive index 2.37 (at 589 nm, least principal value).", "Measured on SbTaO4 (stibiotantalite, Pna21): refractive index 2.457 (at 589 nm, greatest principal value, natural mineral).", "Measured on SbTaO4 (stibiotantalite, Pna21): refractive index 2.45 (at 589 nm, greatest principal value).", "Measured on SbTaO4 (stibiotantalite, Pna21): size of the birefringence 0.08 (single crystal, at 589 nm)."], "structure": {"cell": {"a": 3.924, "b": 14.711, "c": 5.749}, "sites": [["Ta", "4a", 0, 0.0899, 0], ["Sb", "4a", 0, 0.3279, 0.0762], ["O", "4a", 0, 0.0134, 0.2586], ["O", "4a", 0, 0.1742, 0.7122], ["O", "4a", 0, 0.1999, 0.1833], ["O", "4a", 0, 0.3984, 0.4231]], "relaxed_in": "r²SCAN", "starting_structure": "a calculated one from the Alexandria database"}, "ground_state": {"method": "r²SCAN", "program": "dft", "energy_above_hull_meV_per_atom": 57, "magnetic_order": "none"}, "notes_on_the_results": {"notes": ["Every transition is moved up by 0.86 eV, which makes the least direct gap 4.18 eV, as in HSE06. The band gap in HSE06 is 3.91 eV, and without phonons nothing is absorbed between the two.", "The transition across r²SCAN's least direct gap, at a point near k = (0, 0, 0.25), is weak: its Kane energy 2|p|²/m is 0.09 eV, as a mean over polarisations (0.26 along a, 0.00 along b and 0.00 along c). The first transition at that point whose mean Kane energy is 1 eV or more lies 0.46 eV higher.", "Some polarisation reaches 1 per μm at 4.18 eV, and at 4.40 eV all of them do, a spread of 0.22 eV. By axis, it is first reached at 4.18 eV along a, 4.40 eV along b and 4.26 eV along c.", "Up to 11 eV, the mean ε₂, smoothed by 0.1 eV, has peaks of 3.9 at 5.1 eV, 8.8 at 6.2 eV and 5.1 at 8.5 eV.", "The remaining notes are on the crystal's structure and ground state.", "The crystal lies 57 meV per atom above another structure of this formula, one from the Materials Project in space group Pnna."]}, "run_times": {"this_property": ["HSE06 single point with band energies (12 atoms, 36 k-points, bands at 8 k-points): 32 s on 16 vCPUs (Intel Xeon).", "r²SCAN single point with independent-particle optics (12 atoms, 135 k-points, 99 bands, k·p interpolation between the k-points): 75 s on 4 vCPUs (Intel Xeon).", "r²SCAN single point with independent-particle optics (12 atoms, 135 k-points, 1 k-point for the optics, 30 empty bands): 18 s on 4 vCPUs (Intel Xeon).", "Together these used 15 vCPU-minutes."]}}